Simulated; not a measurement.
{"formula": "Ba2YbRuO6", "space_group": "Fm-3m", "property": "relaxed structure and formation energy", "method": {"name": "r²SCAN", "program": "dft", "known_error": "On oxides and halides in our tests, it missed measured formation enthalpies by 0.07 eV per atom and volumes by 1% on average."}, "notes": ["A learned potential took the relaxation's first steps, and DFT finished it. No distortion of lower symmetry was looked for, except any that an order of spins or orbitals brings, so the crystal may be unstable against one.", "The hull is built from a list of measured and predicted phases of these elements, in the same method. Most of those were relaxed by a learned potential and then loosely by DFT, which in a few left the potential's cell as it was.", "In our tests the cohesive energies of 22 transition metals missed by 0.4 eV per atom on average, and a compound carries its elements' errors in proportion.", "The formation energy is relative to bcc Ba, fcc Yb, hcp Ru and O₂ molecules.", "Our list of phases has no other structure of this formula, so none was compared.", "r²SCAN binds trivalent Yb too weakly, by about 0.6 eV for each Yb atom beyond its usual error, and divalent YbCl₂ by 0.4, in our tests against measurement. It also puts Yb's filled 4f levels too high, which narrows the gap of a compound of divalent Yb or closes it.", "Its gap is called direct or indirect in the zone of the magnetic cell, which is twice as large as the crystal's primitive cell and folds its bands.", "Beside the open 4f shell of trivalent Ce, Eu or Yb, the gap in r²SCAN usually opens at the 4f levels, and was 4 to 8 times too narrow in our tests on five oxides.", "The calculation leaves out spin–orbit coupling, which is strong on Ru, and can change or remove the moments, and with them the order and any gap.", "r²SCAN can choose the wrong magnetic order, or give one to a crystal that really has none."], "caution": "Some of these results are doubtful; see the notes after them.", "structure": {"cell": {"a": 8.292}, "sites": [["Ba", "8c", 0.25, 0.25, 0.25], ["Yb", "4a", 0, 0, 0], ["Ru", "4b", 0.5, 0.5, 0.5], ["O", "24e", 0.264, 0, 0]], "relaxed_in": "r²SCAN", "before_relaxation": {"source": "a calculated one from the Materials Project", "space_group": "Fm-3m", "cell": {"a": 8.408}, "sites": [["Ba", "8c", 0.25, 0.25, 0.25], ["Yb", "4a", 0, 0, 0], ["Ru", "4b", 0.5, 0.5, 0.5], ["O", "24e", 0.2686, 0, 0]]}}, "values": {"formation_energy_eV_per_atom": -2.658, "energy_above_hull_meV_per_atom": 0, "cohesive_energy_eV_per_atom": 5.6, "band_gap_eV": 0.56, "gap_is_direct": false, "least_direct_gap_eV": 0.6, "density_g_per_cm3": 7.51, "volume_Å3_per_atom": 14.26, "magnetic_order": "antiferromagnetic", "kind_of_order_is_decided_in_this_method": true, "net_moment_μB_per_formula_unit": 0.0, "dimensions_of_bonding": 3, "is_polar": false, "nearest_neighbours_Å": {"Ru–O": 1.96, "Yb–O": 2.19, "Ba–O": 2.93}, "neighbours": {"Ba": "12 O at 2.93 Å [BaO₁₂ cuboctahedron]", "Yb": "6 O at 2.19 Å [YbO₆ octahedron]", "Ru": "6 O at 1.96 Å [RuO₆ octahedron]", "O": "1 Ru at 1.96 Å, 1 Yb at 2.19 Å and 4 Ba at 2.93 Å"}, "shortest_distances_of_other_pairs_Å": {"Ba–Yb": 3.59, "Ba–Ru": 3.59}, "lowest_mixture_of_other_formulas": [{"formula": "Ba3YbRu2O9", "space_group": "P6_3/mmc", "share_of_atoms": 0.375, "formation_energy_eV_per_atom": -2.46, "structure_is_from": "the Materials Project"}, {"formula": "Ba5Ru2O9(O2)", "space_group": "C2/c", "share_of_atoms": 0.225, "formation_energy_eV_per_atom": -2.271, "structure_is_from": "the Materials Project"}, {"formula": "Ba5Ru2O10", "space_group": "C222_1", "share_of_atoms": 0.212, "formation_energy_eV_per_atom": -2.357, "structure_is_by_analogy": true}, {"formula": "Yb2O3", "space_group": "Ia-3", "share_of_atoms": 0.188, "formation_energy_eV_per_atom": -3.469, "structure_is_from": "the Materials Project"}], "energy_above_that_mixture_meV_per_atom": -73}, "notes_on_the_results": {"notes": ["Through its 12 O, Ba shares faces with 6 Ba, 4 Yb and 4 Ru, and corners with 12 Ba. Through its 6 O, Yb shares faces with 8 Ba, and corners with 6 Ru. Through its 6 O, Ru shares faces with 8 Ba, and corners with 6 Yb.", "The Ba₅Ru₂O₁₀ in the mixture lies 10 meV per atom below a measured form, which is in space group P6_3/mmc (COD 4030644).", "The relaxed crystal is itself among the listed phases, one from the Materials Project, and the Materials Project or the COD lists a sample in its space group.", "A distortion to a lower symmetry shifts atoms by up to 0.02 Å, which is averaged out in the structure that is given.", "Its bands and formation energy have no values with spin–orbit coupling, since the further runs for that didn't find the crystal's gap again, even without the coupling. In r²SCAN their gaps are 0.62 eV with it and 0.43 eV without it, on their own k-mesh."]}, "run_times": {"relaxation_and_ground_state": ["r²SCAN single point, 18 runs: from 7 s (10 atoms, 6×6×6 k-mesh, light settings) to 95 s (10 atoms, 128 k-points, spin-polarised, light settings) on 4 vCPUs (AMD EPYC), summing to 11 min.", "r²SCAN single point, 13 runs (spin-polarised): from 24 s (20 atoms, 64 k-points, light settings) to 6.8 min (20 atoms, 150 k-points) on 16 vCPUs, summing to 29 min.", "r²SCAN relaxation, 7 runs (spin-polarised): from 42 s (10 atoms, 5×5×5 k-mesh, 8 steps) to 6.5 min (20 atoms, 72 k-points, 16 steps) on 16 vCPUs (AMD EPYC), summing to 18 min.", "r²SCAN single point with band energies, 4 runs (20 atoms, spin-polarised): from 2.0 min (36 k-points, bands at 13 k-points) to 2.6 min (150 k-points, bands at 151 k-points) on 16 vCPUs (AMD EPYC), summing to 8.7 min.", "r²SCAN+SOC single point with band energies, with its SCF unconverged (20 atoms, 36 k-points, bands at 13 k-points): 6.9 min on 16 vCPUs (AMD EPYC).", "r²SCAN+SOC single point with band energies (20 atoms, 36 k-points, bands at 13 k-points): 7.0 min on 16 vCPUs (AMD EPYC).", "Together these used 19 vCPU-hours."]}}